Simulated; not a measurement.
{"formula": "Cu2AuSn", "space_group": "Ama2", "property": "Mössbauer parameters", "of": {"nucleus": "119Sn"}, "method": {"name": "r²SCAN", "program": "dft", "known_error": "In our tests its isomer shifts missed 27 measured ones by 0.12 mm/s on average, and its splittings were typically a quarter off, and too large for tin(II)."}, "notes": ["The parameters are for atoms at rest. Velocities are for the γ ray of 23.87 keV. The splitting has the sign of eQVzz, for the excited level's tabulated quadrupole moment Q of −132 mb (Stone, IAEA, INDC(NDS)-0833, 2021).", "The isomer shift is against CaSnO₃ or SnO₂, from the density at the nucleus by a straight line that is fitted to the measured shifts of 27 sites. How well it ranks similar crystals hasn't been tested.", "Spin–orbit coupling is left out, which can move the gradients at and beside Au and Sn. In our tests it moved some heavy elements' by next to nothing, and Bi's in Bi₂Se₃ by over half."], "structure": {"cell": {"a": 4.36, "b": 10.33, "c": 5.69}, "sites": [["Cu", "4b", 0.25, 0.0707, 0], ["Cu", "4b", 0.25, 0.3548, 0.2824], ["Au", "4b", 0.25, 0.0926, 0.5235], ["Sn", "4b", 0.25, 0.3327, 0.7503]], "relaxed_in": "r²SCAN", "starting_structure": "a calculated one from the Alexandria database"}, "values": {"sites": {"Sn": {"isomer_shift_mm_per_s": 1.79, "quadrupole_splitting_mm_per_s": -0.53, "Vzz_1e21_V_per_m2": 6.33, "asymmetry": 0.14, "Vzz_axis": "towards a neighbouring Au"}}}, "ground_state": {"method": "r²SCAN", "program": "dft", "energy_above_hull_meV_per_atom": 100, "magnetic_order": "none"}, "notes_on_the_results": {"notes": ["By Löwdin's projections, Sn's valence shell holds 1.61 s and 3.22 p electrons, of which the p orbital along the axis of Vzz holds 1.02 electrons, and the two across it 1.10 each on average. These counts move charge from anions to cations, so they compare only between sites with like neighbours, and to about 0.03 electron. In our tests an imbalance of under 0.2 electron followed the gradient poorly. In a few test crystals an s electron was worth about +3.6 mm/s of shift, and a p electron −0.4."]}, "run_times": {"this_property": ["r²SCAN single point with electric field gradients, 2 runs (8 atoms): 27 s (1,536 k-points) and 86 s (3,120 k-points) on 16 vCPUs (Intel Xeon).", "r²SCAN single point (8 atoms, 720 k-points): 2.1 min on 4 vCPUs (Intel Xeon).", "Together these used 39 vCPU-minutes."]}}